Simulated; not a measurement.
{"formula": "K2Sb2(SO4)F6", "space_group": "P2_1/c", "property": "Mössbauer parameters", "of": {"nucleus": "121Sb"}, "method": {"name": "r²SCAN", "program": "dft", "known_error": "In our tests its isomer shifts missed 16 measured ones by 0.5 mm/s on average, and its quadrupole couplings missed 83 measured ones of various elements, three of them Sb's, by 10% in the median."}, "notes": ["The parameters are for atoms at rest. Velocities are for the γ ray of 37.13 keV. The coupling is eQVzz, for the ground level's tabulated quadrupole moment Q of −543 mb (Stone, IAEA, INDC(NDS)-0833, 2021). A site's number counts its element's sites in the structure's order.", "The isomer shift is against InSb, from the density at the nucleus by a straight line that is fitted to the measured shifts of 16 sites. In our tests that line put InSb itself at +0.47 mm/s, and not at zero. How well it ranks similar crystals hasn't been tested.", "Spin–orbit coupling is left out, which can move the gradients at and beside Sb. In our tests it moved some heavy elements' by next to nothing, and Bi's in Bi₂Se₃ by over half.", "The remaining notes are on the crystal's structure and ground state.", "The gap in r²SCAN is typically 20 to 30% too narrow, by our tests."], "structure": {"cell": {"a": 9.146, "b": 5.725, "c": 19.16, "beta": 103.51}, "sites": [["K", "4e", 0.0212, 0.2457, 0.4273], ["K", "4e", 0.3582, 0.2409, 0.1738], ["Sb", "4e", 0.1756, 0.7524, 0.7787], ["Sb", "4e", 0.3142, 0.7208, 0.5006], ["S", "4e", 0.3666, 0.2266, 0.3779], ["O", "4e", 0.2322, 0.1271, 0.8502], ["O", "4e", 0.3531, 0.1216, 0.4468], ["O", "4e", 0.38, 0.0441, 0.3249], ["O", "4e", 0.4956, 0.6243, 0.6079], ["F", "4e", 0.0703, 0.5232, 0.2051], ["F", "4e", 0.1024, 0.716, 0.9468], ["F", "4e", 0.1367, 0.5339, 0.6968], ["F", "4e", 0.2098, 0.0194, 0.045], ["F", "4e", 0.2644, 0.555, 0.0671], ["F", "4e", 0.355, 0.6451, 0.249]], "relaxed_in": "r²SCAN", "starting_structure": "a measured one from the Crystallography Open Database"}, "values": {"sites": {"Sb1": {"isomer_shift_mm_per_s": -6.39, "quadrupole_coupling_mm_per_s": 15.72, "Vzz_1e21_V_per_m2": -35.9, "asymmetry": 0.06, "Vzz_axis": "at 45° to its shortest bond (to F)"}, "Sb2": {"isomer_shift_mm_per_s": -5.74, "quadrupole_coupling_mm_per_s": 15.96, "Vzz_1e21_V_per_m2": -36.4, "asymmetry": 0.08, "Vzz_axis": "at 39° to its shortest bond (to F)"}}, "mean_isomer_shift_mm_per_s": -6.06}, "ground_state": {"method": "r²SCAN", "program": "dft", "energy_above_hull_meV_per_atom": 0, "magnetic_order": "none"}, "notes_on_the_results": {"notes": ["By Löwdin's projections, Sb1's valence shell holds 1.76 s and 1.53 p electrons, of which the p orbital along the axis of Vzz holds 0.67 electrons, and the two across it 0.43 each on average; Sb2's valence shell holds 1.75 s and 1.58 p electrons, of which the p orbital along the axis of Vzz holds 0.70 electrons, and the two across it 0.44 each on average. These counts move charge from anions to cations, so they compare only between sites with like neighbours, and to about 0.03 electron. In our tests such counts followed large changes of a gradient, but not always those of about 10%. In a few test crystals an s electron was worth about −19 mm/s of shift, and a p electron +1."]}, "run_times": {"this_property": ["r²SCAN single point with electric field gradients (60 atoms, 40 k-points): 42 s on 16 vCPUs (AMD EPYC).", "r²SCAN single point (60 atoms, 40 k-points): 53 s on 16 vCPUs (AMD EPYC).", "Together these used 25 vCPU-minutes."]}}